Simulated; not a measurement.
{"formula": "FeNb2O6", "space_group": "Pbcn", "property": "band gap and magnetic moments under pressure", "method": {"name": "r²SCAN+U (U = 2.5 eV on Fe), from cells of slightly less and more volume with the shape and atoms relaxed, at 0 K", "program": "dft", "known_error": "In our tests of r²SCAN on nine mostly stiff crystals without moments, the gap's dE/d ln V was on average 1.0 eV from the measured one and its dE/dP 7 meV per GPa, though a soft crystal's error per GPa can be many times that, and those tests say nothing of a magnet's slopes."}, "notes": ["The remaining notes are on the crystal's structure and ground state.", "In our tests on oxides, the gap in r²SCAN with a U missed measured ones by 0.5 eV on average, and was about as often too wide as too narrow.", "r²SCAN+U can choose the wrong magnetic order, or give one to a crystal that really has none."], "caution": "Some of these results are doubtful; see the notes after them.", "structure": {"cell": {"a": 14.284, "b": 5.765, "c": 5.051}, "sites": [["Fe", "4c", 0, 0.168, 0.25], ["Nb", "8d", 0.1607, 0.3171, 0.7453], ["O", "8d", 0.0807, 0.1155, 0.8985], ["O", "8d", 0.0966, 0.3987, 0.4234], ["O", "8d", 0.2444, 0.3736, 0.0724]], "relaxed_in": "r²SCAN+U (U = 2.5 eV on Fe)", "starting_structure": "a measured one from the Crystallography Open Database"}, "values": {"gap_slope_with_pressure_meV_per_GPa": -31.9, "gap_slope_with_log_volume_eV": 5.01, "least_direct_gap_slope_with_log_volume_eV": 4.92, "log_moment_slope_with_log_volume": 0.0, "hydrostatic_bulk_modulus_GPa": 157}, "ground_state": {"method": "r²SCAN+U", "program": "dft", "energy_above_hull_meV_per_atom": 0, "band_gap_eV": 1.9, "magnetic_order": "antiferromagnetic", "kind_of_order_is_decided_in_this_method": false}, "notes_on_the_results": {"notes": ["With 2% less and more volume (steps of 0.02 in ln V), and the shape and atoms relaxed, in the same magnetic order, the pressure changes by +3.28 and −3.01 GPa, which is a bulk modulus of 157 GPa. Each 1% of volume changes a by 0.29%, b by 0.41% and c by 0.30%.", "The r²SCAN+U gap changes by −97 meV when squeezed and by +103 meV when stretched, so dE/d ln V is 5.01 eV and dE/dP is −31.9 meV per GPa.", "The least direct gap changes by −96 meV when squeezed and by +100 meV when stretched, so its dE/d ln V is 4.92 eV and its dE/dP is −31.3 meV per GPa.", "The integral of the spin density's size, which is 0.45 μB per atom, changes by 0.00% when squeezed and by 0.00% when stretched, so d ln m/d ln V is 0.00.", "Its elastic constants didn't settle whether the structure is mechanically stable, and these results are for it with its symmetry kept.", "The remaining notes are on the crystal's structure and ground state.", "The magnetic order is undecided, since the lowest states are too close to rank with confidence.", "The gap depends on the order: in r²SCAN+U and on the same k-points, another state, with a net moment of 4.0 μB per formula unit, has a gap that is 0.11 eV narrower."]}, "run_times": {"this_property": ["r²SCAN+U relaxation in a fixed cell, 6 runs (36 atoms, 100 k-points, spin-polarised): from 66 s (2 steps) to 2.4 min (5 steps) on 16 vCPUs (AMD EPYC), summing to 11 min.", "r²SCAN+U single point with band energies, 3 runs (36 atoms, 100 k-points, bands at 56 k-points, spin-polarised): 57 to 66 s each on 16 vCPUs (AMD EPYC), summing to 3.1 min.", "Together these used 3.7 vCPU-hours."]}}